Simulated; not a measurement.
{"formula": "KLuCr2O8", "space_group": "P-3m1", "property": "refractive index and optical absorption", "method": {"name": "r²SCAN by independent particles, moved to HSE06's gap, without excitons, local fields, phonons or spin–orbit coupling", "program": "dft", "known_error": "In our tests on 54 crystals with direct gaps over 1.2 eV, it missed the refractive index measured below the gap by 3% on average, while Abbe numbers were about a quarter too high, and absorption near the edge was often only half the measured."}, "notes": ["r²SCAN puts lutetium's filled 4f level too high, so it may form the valence top here or mix into it, where a real crystal's doesn't.", "The chromate ion also absorbs light below this gap, by an excitation within the ion, so the gap is no edge of absorption. The onsets and the Abbe number are then too high, and the index too low.", "The onsets share the error of HSE06's gap. We have no test on chromates, and in our tests on 35 oxides of other early transition metals with wide gaps, HSE06 lay 1.0 eV above the measured edge of absorption on average.", "The remaining notes are on the crystal's structure and ground state.", "In a chromate or an alkali metal's vanadate, the gap in r²SCAN can be too wide, as four were by 15 to 23% in our tests."], "structure": {"cell": {"a": 5.651, "c": 7.383}, "sites": [["K", "1a", 0, 0, 0], ["Lu", "1b", 0, 0, 0.5], ["Cr", "2d", "1/3", "2/3", 0.2412], ["O", "2d", "1/3", "2/3", 0.0256], ["O", "6i", 0.1737, 0.8263, 0.3148]], "relaxed_in": "r²SCAN", "starting_structure": "a guess, made by putting other elements into a known structure and scaling its cell"}, "values": {"refractive_index_at_long_wavelengths": 1.94, "electronic_permittivity": 3.76, "refractive_index_at_589_nm": 2.02, "refractive_index_at_589_nm_by_polarisation": {"across c": 2.01, "along c": 2.03}, "birefringence_at_long_wavelengths": 0.029, "birefringence_at_589_nm": 0.022, "abbe_number": 16, "onset_of_direct_absorption_at_1_per_μm_eV": 4.05, "onset_above_band_gap_eV": 0.07, "onset_of_direct_absorption_at_10_per_μm_eV": 4.13, "direct_absorption_at_589_nm_per_μm": 0, "efficiency_of_an_ideal_solar_cell_0.5_μm_thick_by_direct_absorption_percent": 0.0}, "ground_state": {"method": "r²SCAN", "program": "dft", "energy_above_hull_meV_per_atom": 0, "magnetic_order": "none"}, "notes_on_the_results": {"notes": ["Every transition is moved up by 1.08 eV, which makes the least direct gap 3.97 eV, as in HSE06. That is also its band gap.", "The transition across r²SCAN's least direct gap, at Γ, is forbidden or nearly so: its Kane energy 2|p|²/m is under 0.01 eV. The first transition at that point whose mean Kane energy is 1 eV or more lies 0.09 eV higher.", "Some polarisation reaches 1 per μm at 4.04 eV, and at 4.13 eV all of them do, a spread of 0.09 eV. By axis, it is first reached at 4.04 eV across c and 4.13 eV along c.", "Up to 11 eV, the mean ε₂, smoothed by 0.1 eV, has 5 peaks, of which the lowest in energy and the most prominent are 8.0 at 4.5 eV, 6.0 at 6.3 eV, 3.6 at 8.6 eV and 3.6 at 9.7 eV."]}, "run_times": {"this_property": ["HSE06 single point with band energies (12 atoms, 48 k-points, bands at 4 k-points): 46 s on 16 vCPUs (Intel Xeon).", "r²SCAN single point with independent-particle optics (12 atoms, 100 k-points, 112 bands, k·p interpolation between the k-points): 67 s on 4 vCPUs (Intel Xeon).", "r²SCAN single point with independent-particle optics (12 atoms, 100 k-points, 1 k-point for the optics, 36 empty bands): 21 s on 4 vCPUs (Intel Xeon).", "Together these used 18 vCPU-minutes."]}}